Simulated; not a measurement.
{"material": "Ga(010) on B-ended ReB₂(0001) (rhenium diboride structure)", "family": "metal films on borides", "design": {"metal": "Ga(010)", "substrate": "ReB2(0001):B"}, "interface": "Ga(010) on B-ended ReB₂(0001) (rhenium diboride structure)", "metal_structure": "α-gallium", "model": "A clean film on a clean face, at 0 K. It is strained to a common cell with at least six of its atoms to a layer, and never to a smaller one or a multiple of that, even where the two lattices match, so it usually meets the face at many different sites. The work of adhesion is the work to part them, or twice the metal's surface energy if that is less. The contact angle follows from it by the Young–Dupré equation.", "method": "r²SCAN+rVV10 with PAW at 450 eV, in the DFT code. The learned potential PET-MAD searched for the face's reconstruction and the film's placing, and DFT relaxed the lowest that it found, with the ceramic's lower half held and the film's outer layers rigid. There is no dipole correction. Each material's crystal and surface energy, and an insulator's band edges, were calculated once beforehand, and aren't among this design's timed runs.", "check_against_measurements": {"summary": "The work of adhesion was compared with published wetting, mostly read at second hand (Samsonov 1973, Passerone 2006 and 2007, and others). Nearly all is of liquid drops, whose works were divided by 0.78, the median ratio of the liquids' measured tensions to the calculated surface energies. On 18 pairs, changes were 1.21 J/m² off, against 1.36 for predicting none. All 18 were calculated to wet fully, though 13 were measured at over 90°, perhaps on oxidised faces. Each value is then twice the metal's surface energy, whatever the substrate. With one disputed pair, Cu on TiB₂, the method is no better than predicting no change. The height is unchecked. Those pairs are all on TiB₂, ZrB₂ and HfB₂, so the other borides are unchecked, as are films of Sb, Bi and compounds.", "properties": {"work of adhesion": {"bar": "missed, with an error in a change of 1.21 J/m² where at most 0.45 was allowed, and 55% of signs right where 80% were needed", "least_change_taken_as_resolved": "1.3 J/m²"}}}, "known_limit": "The work to part is the strained film's, while the metal's surface energy is the unstrained one. The contact angle, the cap on the work of adhesion and any interface energy therefore mix the two, and may be biased where the strain changes the film's area by over 5%, as it does in this cell. The size of that bias wasn't calculated.", "warnings": ["This face's ending names its highest atoms, or an ionic crystal's highest cation, which needn't make up its whole outer plane."], "caution": "Some of these results are doubtful; see the notes after them.", "work_of_adhesion_J_per_m2": 1.6, "work_to_part_J_per_m2": 1.6, "work_to_part_before_sides_relax_J_per_m2": 1.79, "work_to_part_by_PET_MAD_J_per_m2": 1.38, "given_back_as_sides_relax_J_per_m2": {"film": 0.16, "ceramic": 0.04}, "contact_angle_degrees": 78, "metal_surface_energy_J_per_m2": 1.32, "ceramic_surface_energy_mean_of_both_faces_J_per_m2": 4.27, "first_layer_above_highest_ceramic_atom_angstrom": 2.06, "first_layer_to_nearest_ceramic_atom": {"Ga–Re": {"least_angstrom": 3.88, "mean_angstrom": 4.01, "film_atoms": 10, "film_atoms_near_the_least": 10, "near_means_within_angstrom": 0.35}, "Ga–B": {"least_angstrom": 2.19, "mean_angstrom": 2.27, "film_atoms": 10, "film_atoms_near_the_least": 10, "near_means_within_angstrom": 0.35}}, "in_the_top_angstrom_of_a_cell_of_the_bare_face": "2 B", "area_angstrom2": 109.0, "film_principal_strains": [0.0609, 0.0261], "angle_as_laid_between_film_shortest_in_plane_bond_and_face_shortest_repeat_degrees": 7.1, "k_mesh": [3, 3, 1], "crystals": ["ReB₂ is indexed in P63/mmc, with a = 2.897 Å, c = 7.457 Å, as DFT relaxed it. It started from the Crystallography Open Database's entry 2310090, which PET-MAD relaxed first.", "Ga is indexed in Cmce, with a = 4.461 Å, b = 7.564 Å, c = 4.491 Å, as DFT relaxed it."], "structure_relaxed_by_PET_MAD": {"cell_angstrom": [[-7.243, 7.527, 0.0], [-7.243, -7.527, 0.0], [0.0, 0.0, 34.784]], "elements": ["Re", "Re", "Re", "Re", "Re", "Re", "Re", "Re", "Re", "Re", "Re", "Re", "Re", "Re", "Re", "B", "B", "B", "B", "B", "B", "B", "B", "B", "B", "B", "B", "B", "B", "B", "B", "B", "B", "B", "B", "B", "B", "B", "B", "B", "B", "B", "B", "B", "B", "Re", "Re", "Re", "Re", "Re", "Re", "Re", "Re", "Re", "Re", "Re", "Re", "Re", "Re", "Re", "B", "B", "B", "B", "B", "B", "B", "B", "B", "B", "B", "B", "B", "B", "B", "B", "B", "B", "B", "B", "B", "B", "B", "B", "B", "B", "B", "B", "B", "B", "Re", "Re", "Re", "Re", "Re", "Re", "Re", "Re", "Re", "Re", "Re", "Re", "Re", "Re", "Re", "B", "B", "B", "B", "B", "B", "B", "B", "B", "B", "B", "B", "B", "B", "B", "B", "B", "B", "B", "B", "B", "B", "B", "B", "B", "B", "B", "B", "B", "B", "Re", "Re", "Re", "Re", "Re", "Re", "Re", "Re", "Re", "Re", "Re", "Re", "Re", "Re", "Re", "B", "B", "B", "B", "B", "B", "B", "B", "B", "B", "B", "B", "B", "B", "B", "B", "B", "B", "B", "B", "B", "B", "B", "B", "B", "B", "B", "B", "B", "B", "Ga", "Ga", "Ga", "Ga", "Ga", "Ga", "Ga", "Ga", "Ga", "Ga", "Ga", "Ga", "Ga", "Ga", "Ga", "Ga", "Ga", "Ga", "Ga", "Ga", "Ga", "Ga", "Ga", "Ga", "Ga", "Ga", "Ga", "Ga", "Ga", "Ga", "Ga", "Ga", "Ga", "Ga", "Ga", "Ga", "Ga", "Ga", "Ga", "Ga", "Ga", "Ga", "Ga", "Ga", "Ga", "Ga", "Ga", "Ga", "Ga", "Ga", "Ga", "Ga", "Ga", "Ga", "Ga", "Ga", "Ga", "Ga", "Ga", "Ga"], "positions_angstrom": [[-7.243, -4.182, 5.5], [-10.14, -4.182, 5.5], [-5.795, -1.673, 5.5], [-8.692, -1.673, 5.5], [-11.589, -1.673, 5.5], [-1.449, 0.836, 5.5], [-4.346, 0.836, 5.5], [-7.243, 0.836, 5.5], [-10.14, 0.836, 5.5], [-13.038, 0.836, 5.5], [-5.795, 3.346, 5.5], [-8.692, 3.346, 5.5], [-4.346, -4.182, 5.5], [-7.243, 5.855, 5.5], [-2.897, -1.673, 5.5], [-8.692, -3.345, 6.897], [-4.346, 4.182, 6.897], [-7.243, -0.836, 6.897], [-10.14, -0.836, 6.897], [-13.038, -0.836, 6.897], [-2.897, 1.673, 6.897], [-5.794, 1.673, 6.897], [-8.692, 1.673, 6.897], [-11.589, 1.673, 6.897], [-7.243, -5.854, 6.897], [-7.243, 4.182, 6.897], [-10.14, 4.182, 6.897], [-5.794, -3.345, 6.897], [-1.449, -0.836, 6.897], [-4.346, -0.836, 6.897], [-7.243, -4.182, 7.626], [-10.14, -4.182, 7.626], [-5.795, -1.673, 7.626], [-8.692, -1.673, 7.626], [-11.589, -1.673, 7.626], [-1.449, 0.836, 7.626], [-4.346, 0.836, 7.626], [-7.243, 0.836, 7.626], [-10.14, 0.836, 7.626], [-13.038, 0.836, 7.626], [-5.795, 3.346, 7.626], [-8.692, 3.346, 7.626], [-4.346, -4.182, 7.626], [-7.243, 5.855, 7.626], [-2.897, -1.673, 7.626], [-8.692, -3.345, 9.138], [-4.346, 4.182, 9.138], [-7.243, -0.836, 9.138], [-10.14, -0.836, 9.138], [-13.038, -0.836, 9.138], [-2.897, 1.673, 9.138], [-5.794, 1.673, 9.138], [-8.692, 1.673, 9.138], [-11.589, 1.673, 9.138], [-7.243, -5.854, 9.138], [-7.243, 4.182, 9.138], [-10.14, 4.182, 9.138], [-5.794, -3.345, 9.138], [-1.449, -0.836, 9.138], [-4.346, -0.836, 9.138], [-7.243, -4.182, 10.646], [-10.14, -4.182, 10.646], [-5.794, -1.673, 10.646], [-8.692, -1.673, 10.646], [-11.589, -1.673, 10.646], [-1.449, 0.836, 10.646], [-4.346, 0.836, 10.646], [-7.243, 0.836, 10.646], [-10.14, 0.836, 10.646], [-13.038, 0.836, 10.646], [-5.794, 3.346, 10.646], [-8.692, 3.346, 10.646], [-4.346, -4.182, 10.646], [-7.243, 5.855, 10.646], [-2.897, -1.673, 10.646], [-8.692, -3.345, 11.371], [-4.346, 4.182, 11.371], [-7.243, -0.836, 11.371], [-10.14, -0.836, 11.371], [-13.038, -0.836, 11.371], [-2.897, 1.673, 11.371], [-5.794, 1.673, 11.371], [-8.692, 1.673, 11.371], [-11.589, 1.673, 11.371], [-7.243, -5.854, 11.371], [-7.243, 4.182, 11.371], [-10.14, 4.182, 11.371], [-5.794, -3.345, 11.371], [-1.449, -0.836, 11.371], [-4.346, -0.836, 11.371], [-7.243, -4.183, 12.889], [-10.14, -4.181, 12.89], [-5.794, -1.673, 12.888], [-8.691, -1.675, 12.889], [-11.589, -1.673, 12.89], [-1.447, 0.837, 12.888], [-4.345, 0.835, 12.89], [-7.243, 0.835, 12.889], [-10.14, 0.835, 12.889], [-13.037, 0.836, 12.889], [-5.793, 3.344, 12.888], [-8.692, 3.344, 12.889], [-4.345, -4.183, 12.888], [-7.242, 5.854, 12.887], [-2.897, -1.674, 12.89], [-8.692, -3.349, 14.39], [-4.348, 4.182, 14.391], [-7.245, -0.839, 14.387], [-10.142, -0.841, 14.387], [-13.04, -0.837, 14.388], [-2.897, 1.674, 14.387], [-5.795, 1.669, 14.389], [-8.695, 1.669, 14.392], [-11.59, 1.67, 14.39], [-7.242, -5.857, 14.387], [-7.244, 4.179, 14.385], [-10.142, 4.18, 14.389], [-5.796, -3.347, 14.384], [-1.449, -0.837, 14.387], [-4.347, -0.839, 14.393], [-7.243, -4.188, 15.1], [-10.141, -4.177, 15.094], [-5.798, -1.676, 15.09], [-8.692, -1.679, 15.094], [-11.596, -1.672, 15.098], [-1.444, 0.839, 15.089], [-4.344, 0.834, 15.095], [-7.246, 0.832, 15.094], [-10.143, 0.83, 15.091], [-13.04, 0.833, 15.099], [-5.793, 3.342, 15.091], [-8.696, 3.341, 15.094], [-4.349, -4.184, 15.088], [-7.241, 5.853, 15.088], [-2.898, -1.675, 15.096], [-8.689, -3.358, 16.607], [-4.352, 4.187, 16.609], [-7.252, -0.834, 16.599], [-10.142, -0.857, 16.6], [-13.048, -0.833, 16.601], [-2.891, 1.687, 16.597], [-5.788, 1.664, 16.6], [-8.7, 1.668, 16.609], [-11.592, 1.669, 16.601], [-7.234, -5.862, 16.602], [-7.233, 4.177, 16.59], [-10.146, 4.178, 16.603], [-5.803, -3.343, 16.591], [-1.44, -0.832, 16.594], [-4.348, -0.839, 16.611], [-8.702, -5.034, 18.298], [-4.357, 2.511, 18.276], [-7.233, -2.518, 18.341], [-10.142, -2.51, 18.301], [-5.806, 5.011, 18.27], [-2.9, 0.006, 18.245], [-5.795, 0.001, 18.285], [-8.687, -0.019, 18.304], [-11.585, -0.0, 18.294], [-14.495, -0.01, 18.358], [-7.246, 2.507, 18.293], [-10.138, 2.501, 18.298], [-5.78, -5.022, 18.288], [-8.694, 5.004, 18.254], [-4.345, -2.506, 18.356], [-10.147, -4.193, 18.252], [-5.806, 3.339, 18.266], [-8.679, -1.693, 18.235], [-11.587, -1.666, 18.26], [-7.26, 5.85, 18.23], [-4.348, 0.842, 18.262], [-7.246, 0.836, 18.236], [-10.139, 0.82, 18.204], [-13.033, 0.832, 18.298], [-1.452, 0.824, 18.237], [-8.687, 3.339, 18.248], [-4.344, -4.17, 18.212], [-7.233, -4.185, 18.22], [-2.898, -1.674, 18.237], [-5.792, -1.68, 18.24], [-13.434, 11.876, 20.377], [-10.619, 5.815, 20.401], [-12.467, 1.573, 20.362], [-15.312, 7.651, 20.394], [-16.614, 2.913, 20.396], [-7.867, 6.608, 20.353], [-12.317, 8.071, 20.384], [-14.131, 3.829, 20.37], [-17.054, 9.892, 20.44], [-18.203, 5.299, 20.388], [-14.319, 9.666, 21.652], [-11.737, 3.825, 21.708], [-12.907, -0.793, 21.739], [-15.949, 5.303, 21.719], [-9.913, 8.068, 21.653], [-8.661, 4.388, 21.686], [-13.352, 6.072, 21.662], [-14.679, 1.46, 21.733], [-17.678, 7.617, 21.674], [-11.645, 10.394, 21.702], [-8.628, 5.231, 24.077], [-12.974, 6.737, 24.077], [-14.423, 2.22, 24.077], [-17.32, 8.242, 24.077], [-11.526, 11.253, 24.077], [-13.221, 13.496, 24.077], [-10.324, 7.474, 24.077], [-11.772, 2.958, 24.077], [-14.669, 8.98, 24.077], [-16.118, 4.463, 24.077], [-9.353, 2.973, 25.502], [-13.699, 4.478, 25.502], [-7.904, 7.489, 25.502], [-18.044, 5.984, 25.502], [-12.25, 8.995, 25.502], [-13.945, 11.238, 25.502], [-11.048, 5.216, 25.502], [-12.496, 0.7, 25.502], [-15.394, 6.721, 25.502], [-9.599, 9.732, 25.502], [-13.699, 12.006, 27.859], [-10.802, 5.984, 27.859], [-12.25, 1.468, 27.859], [-15.147, 7.489, 27.859], [-16.596, 2.973, 27.859], [-8.15, 6.721, 27.859], [-12.496, 8.227, 27.859], [-13.945, 3.71, 27.859], [-16.842, 9.732, 27.859], [-18.291, 5.216, 27.859], [-14.423, 9.748, 29.284], [-11.526, 3.726, 29.284], [-12.974, -0.791, 29.284], [-15.872, 5.231, 29.284], [-10.077, 8.242, 29.284], [-8.875, 4.463, 29.284], [-13.221, 5.969, 29.284], [-14.669, 1.452, 29.284], [-17.566, 7.474, 29.284], [-11.772, 10.485, 29.284]]}, "structure_relaxed_by_DFT": {"cell_angstrom": [[-7.243, 7.527, 0.0], [-7.243, -7.527, 0.0], [0.0, 0.0, 34.784]], "elements": ["Re", "Re", "Re", "Re", "Re", "Re", "Re", "Re", "Re", "Re", "Re", "Re", "Re", "Re", "Re", "B", "B", "B", "B", "B", "B", "B", "B", "B", "B", "B", "B", "B", "B", "B", "B", "B", "B", "B", "B", "B", "B", "B", "B", "B", "B", "B", "B", "B", "B", "Re", "Re", "Re", "Re", "Re", "Re", "Re", "Re", "Re", "Re", "Re", "Re", "Re", "Re", "Re", "B", "B", "B", "B", "B", "B", "B", "B", "B", "B", "B", "B", "B", "B", "B", "B", "B", "B", "B", "B", "B", "B", "B", "B", "B", "B", "B", "B", "B", "B", "Re", "Re", "Re", "Re", "Re", "Re", "Re", "Re", "Re", "Re", "Re", "Re", "Re", "Re", "Re", "B", "B", "B", "B", "B", "B", "B", "B", "B", "B", "B", "B", "B", "B", "B", "B", "B", "B", "B", "B", "B", "B", "B", "B", "B", "B", "B", "B", "B", "B", "Re", "Re", "Re", "Re", "Re", "Re", "Re", "Re", "Re", "Re", "Re", "Re", "Re", "Re", "Re", "B", "B", "B", "B", "B", "B", "B", "B", "B", "B", "B", "B", "B", "B", "B", "B", "B", "B", "B", "B", "B", "B", "B", "B", "B", "B", "B", "B", "B", "B", "Ga", "Ga", "Ga", "Ga", "Ga", "Ga", "Ga", "Ga", "Ga", "Ga", "Ga", "Ga", "Ga", "Ga", "Ga", "Ga", "Ga", "Ga", "Ga", "Ga", "Ga", "Ga", "Ga", "Ga", "Ga", "Ga", "Ga", "Ga", "Ga", "Ga", "Ga", "Ga", "Ga", "Ga", "Ga", "Ga", "Ga", "Ga", "Ga", "Ga", "Ga", "Ga", "Ga", "Ga", "Ga", "Ga", "Ga", "Ga", "Ga", "Ga", "Ga", "Ga", "Ga", "Ga", "Ga", "Ga", "Ga", "Ga", "Ga", "Ga"], "positions_angstrom": [[-7.243, -4.182, 5.5], [-10.14, -4.182, 5.5], [-5.795, -1.673, 5.5], [-8.692, -1.673, 5.5], [-11.589, -1.673, 5.5], [-1.449, 0.836, 5.5], [-4.346, 0.836, 5.5], [-7.243, 0.836, 5.5], [-10.14, 0.836, 5.5], [-13.038, 0.836, 5.5], [-5.795, 3.346, 5.5], [-8.692, 3.346, 5.5], [-4.346, -4.182, 5.5], [-7.243, 5.855, 5.5], [-2.897, -1.673, 5.5], [-8.692, -3.345, 6.897], [-4.346, 4.182, 6.897], [-7.243, -0.836, 6.897], [-10.14, -0.836, 6.897], [-13.038, -0.836, 6.897], [-2.897, 1.673, 6.897], [-5.794, 1.673, 6.897], [-8.692, 1.673, 6.897], [-11.589, 1.673, 6.897], [-7.243, -5.854, 6.897], [-7.243, 4.182, 6.897], [-10.14, 4.182, 6.897], [-5.794, -3.345, 6.897], [-1.449, -0.836, 6.897], [-4.346, -0.836, 6.897], [-7.243, -4.182, 7.626], [-10.14, -4.182, 7.626], [-5.795, -1.673, 7.626], [-8.692, -1.673, 7.626], [-11.589, -1.673, 7.626], [-1.449, 0.836, 7.626], [-4.346, 0.836, 7.626], [-7.243, 0.836, 7.626], [-10.14, 0.836, 7.626], [-13.038, 0.836, 7.626], [-5.795, 3.346, 7.626], [-8.692, 3.346, 7.626], [-4.346, -4.182, 7.626], [-7.243, 5.855, 7.626], [-2.897, -1.673, 7.626], [-8.692, -3.345, 9.138], [-4.346, 4.182, 9.138], [-7.243, -0.836, 9.138], [-10.14, -0.836, 9.138], [-13.038, -0.836, 9.138], [-2.897, 1.673, 9.138], [-5.794, 1.673, 9.138], [-8.692, 1.673, 9.138], [-11.589, 1.673, 9.138], [-7.243, -5.854, 9.138], [-7.243, 4.182, 9.138], [-10.14, 4.182, 9.138], [-5.794, -3.345, 9.138], [-1.449, -0.836, 9.138], [-4.346, -0.836, 9.138], [-7.243, -4.182, 10.646], [-10.14, -4.182, 10.646], [-5.794, -1.673, 10.646], [-8.692, -1.673, 10.646], [-11.589, -1.673, 10.646], [-1.449, 0.836, 10.646], [-4.346, 0.836, 10.646], [-7.243, 0.836, 10.646], [-10.14, 0.836, 10.646], [-13.038, 0.836, 10.646], [-5.794, 3.346, 10.646], [-8.692, 3.346, 10.646], [-4.346, -4.182, 10.646], [-7.243, 5.855, 10.646], [-2.897, -1.673, 10.646], [-8.692, -3.345, 11.371], [-4.346, 4.182, 11.371], [-7.243, -0.836, 11.371], [-10.14, -0.836, 11.371], [-13.038, -0.836, 11.371], [-2.897, 1.673, 11.371], [-5.794, 1.673, 11.371], [-8.692, 1.673, 11.371], [-11.589, 1.673, 11.371], [-7.243, -5.854, 11.371], [-7.243, 4.182, 11.371], [-10.14, 4.182, 11.371], [-5.794, -3.345, 11.371], [-1.449, -0.836, 11.371], [-4.346, -0.836, 11.371], [-7.243, -4.182, 12.869], [-10.139, -4.18, 12.869], [-5.792, -1.674, 12.865], [-8.692, -1.673, 12.868], [-11.589, -1.674, 12.87], [-1.447, 0.838, 12.867], [-4.346, 0.835, 12.867], [-7.241, 0.834, 12.868], [-10.14, 0.837, 12.869], [-13.038, 0.838, 12.869], [-5.793, 3.347, 12.867], [-8.694, 3.343, 12.866], [-4.344, -4.183, 12.868], [-7.241, 5.856, 12.868], [-2.899, -1.672, 12.866], [-8.689, -3.345, 14.383], [-4.346, 4.185, 14.384], [-7.243, -0.836, 14.375], [-10.14, -0.838, 14.379], [-13.037, -0.834, 14.382], [-2.897, 1.677, 14.375], [-5.793, 1.669, 14.377], [-8.692, 1.673, 14.382], [-11.588, 1.672, 14.378], [-7.24, -5.853, 14.381], [-7.244, 4.179, 14.369], [-10.14, 4.183, 14.384], [-5.793, -3.344, 14.371], [-1.45, -0.834, 14.374], [-4.345, -0.837, 14.383], [-7.242, -4.185, 15.079], [-10.14, -4.174, 15.07], [-5.795, -1.673, 15.065], [-8.688, -1.674, 15.07], [-11.593, -1.669, 15.075], [-1.442, 0.842, 15.061], [-4.34, 0.837, 15.071], [-7.243, 0.834, 15.069], [-10.141, 0.832, 15.069], [-13.039, 0.835, 15.081], [-5.792, 3.342, 15.063], [-8.69, 3.343, 15.072], [-4.345, -4.179, 15.064], [-7.24, 5.855, 15.058], [-2.896, -1.672, 15.074], [-8.684, -3.352, 16.595], [-4.356, 4.187, 16.597], [-7.252, -0.833, 16.576], [-10.145, -0.852, 16.579], [-13.05, -0.832, 16.59], [-2.884, 1.693, 16.574], [-5.79, 1.67, 16.58], [-8.692, 1.666, 16.596], [-11.593, 1.673, 16.583], [-7.238, -5.856, 16.589], [-7.229, 4.185, 16.566], [-10.145, 4.179, 16.595], [-5.804, -3.343, 16.565], [-1.43, -0.822, 16.572], [-4.355, -0.836, 16.598], [-8.697, -5.022, 18.304], [-4.352, 2.511, 18.208], [-7.236, -2.5, 18.311], [-10.135, -2.506, 18.288], [-5.804, 5.013, 18.251], [-2.893, 0.011, 18.192], [-5.791, 0.001, 18.265], [-8.694, -0.009, 18.309], [-11.587, 0.003, 18.241], [-14.5, -0.001, 18.342], [-7.247, 2.512, 18.237], [-10.139, 2.506, 18.298], [-5.78, -5.009, 18.264], [-8.691, 5.01, 18.189], [-4.347, -2.503, 18.347], [-10.148, -4.18, 18.23], [-5.806, 3.338, 18.241], [-8.681, -1.68, 18.171], [-11.588, -1.663, 18.234], [-7.257, 5.853, 18.196], [-4.346, 0.842, 18.251], [-7.248, 0.836, 18.203], [-10.141, 0.83, 18.155], [-13.034, 0.841, 18.279], [-1.45, 0.84, 18.178], [-8.691, 3.346, 18.232], [-4.348, -4.163, 18.144], [-7.232, -4.173, 18.19], [-2.902, -1.665, 18.213], [-5.793, -1.68, 18.171], [-13.442, 11.868, 20.397], [-10.578, 5.878, 20.401], [-12.468, 1.54, 20.382], [-15.313, 7.724, 20.426], [-16.624, 2.907, 20.431], [-7.858, 6.599, 20.366], [-12.339, 8.039, 20.415], [-14.123, 3.826, 20.382], [-17.09, 9.863, 20.464], [-18.214, 5.303, 20.408], [-14.292, 9.718, 21.701], [-11.703, 3.899, 21.742], [-12.922, -0.781, 21.776], [-15.963, 5.329, 21.758], [-9.921, 8.104, 21.698], [-8.73, 4.361, 21.721], [-13.415, 6.065, 21.702], [-14.674, 1.453, 21.767], [-17.675, 7.568, 21.723], [-11.648, 10.335, 21.755], [-8.625, 5.232, 24.111], [-12.971, 6.738, 24.111], [-14.419, 2.221, 24.111], [-17.317, 8.243, 24.111], [-11.522, 11.254, 24.111], [-13.217, 13.497, 24.111], [-10.32, 7.475, 24.111], [-11.768, 2.959, 24.111], [-14.666, 8.98, 24.111], [-16.114, 4.464, 24.111], [-9.349, 2.974, 25.536], [-13.695, 4.479, 25.536], [-7.901, 7.49, 25.536], [-18.041, 5.985, 25.536], [-12.246, 8.996, 25.536], [-13.941, 11.239, 25.536], [-11.044, 5.217, 25.536], [-12.493, 0.701, 25.536], [-15.39, 6.722, 25.536], [-9.596, 9.733, 25.536], [-13.695, 12.007, 27.893], [-10.798, 5.985, 27.893], [-12.246, 1.468, 27.893], [-15.144, 7.49, 27.893], [-16.592, 2.974, 27.893], [-8.147, 6.722, 27.893], [-12.493, 8.228, 27.893], [-13.941, 3.711, 27.893], [-16.839, 9.733, 27.893], [-18.287, 5.217, 27.893], [-14.419, 9.748, 29.318], [-11.522, 3.727, 29.318], [-12.971, -0.79, 29.318], [-15.868, 5.232, 29.318], [-10.074, 8.243, 29.318], [-8.871, 4.464, 29.318], [-13.217, 5.97, 29.318], [-14.666, 1.453, 29.318], [-17.563, 7.475, 29.318], [-11.768, 10.486, 29.318]]}, "notes_on_the_results": {"warnings": ["Ga(010) is a costly face of α-Ga (1.32 J/m², against 0.75 for (100) by the same method), so it overstates how strongly gallium can hold."]}, "run_times": ["search of a film's placings with PET-MAD (240 atoms): 127 s on 16 vCPUs (AMD EPYC).", "r²SCAN+rVV10 relaxation of a slab (240 atoms): 389 s on 60 vCPUs (Intel Xeon).", "r²SCAN+rVV10 relaxation of a slab, 4 runs (60 to 180 atoms): 96 to 513 s each on 16 vCPUs (Intel Xeon)."]}